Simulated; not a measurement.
{"property": "capture of carriers at a defect's level", "host": "zinc-blende GaP", "formula": "GaP", "space_group": "F-43m", "defect": "a vacancy of Ga", "symbol": "v_Ga", "level": "(0/-1)", "series": ["Capture at the levels of v_Ga in zinc-blende GaP", "Capture at the (0/-1) level of v_Ga in zinc-blende GaP, alone and with a neighbouring defect", "Capture at the (0/-1) level of defects on a site of Ga in zinc-blende GaP", "Capture at the (0/-1) level of a vacancy on a cation's site, in several hosts"], "method": "Every value is calculated by DFT, and not measured, in our plane-wave PAW DFT code. Each is under its method's name: the screened hybrid HSE06; DD-r²SCAN, which is r²SCAN with a share of 1/ε∞ = 0.107 of unscreened exact exchange; the middle-range hybrid HISS; or plain r²SCAN, whose gap is too narrow. The cell has 216 sites, on r²SCAN's lattice, with one mean-value k-point and smooth cutoffs centred on 300 eV (HSE06 and HISS) and 360 eV (DD-r²SCAN and r²SCAN). Each charge's start came from a search of many sites, shapes and spins in r²SCAN and HSE06, on an earlier build. HSE06 relaxed those starts. To find two states that a downhill path joins, one charge's structure is then given the other charge and relaxed. Each method relaxed both states at those spins, and followed each along the line through the minima, with closed shells kept unpolarised. Lower electronic states were searched for at both minima's structures, and not at the other points. The points take a looser SCF tolerance than the default, which moved a test's energy by under 0.2 meV. Where the carrier leaves its orbital on the defect, the difference of the two curves is extended as a straight line. Levels have Kumagai and Oba's correction (Phys. Rev. B 89, 195205), and count from that method's own band edges. The ions beyond the cell are added, as a second vibration that a point charge displaces, to the relaxation energies, Huang–Rhys factors, light, barriers and cross-sections. Cross-sections follow Alkauskas, Yan and Van de Walle (Phys. Rev. B 90, 075202), on each method's anharmonic curves. All take HSE06's electron–phonon coupling with the bands within 26 meV of the edge, uncorrected for the cell's charge, and a point charge's Sommerfeld factor at HSE06's harmonic mean mass. That analysis is by our own code. There is no spin–orbit coupling, dispersion term, vibrational entropy or narrowing of the gap by vibrations.", "lab_check": {"result": "This kind missed most of the marks that were set before it was compared with measurements. Only its levels passed. The figures are HSE06's, mostly for Si, Ge and GaN, and no gate oxide or silicon nitride was checked.", "levels": "Passed in HSE06 and DD-r²SCAN, and missed in the other two. 55 of 57 were found, and missed by 0.13 eV on average (10% of the gap), and by up to 0.67. DD-r²SCAN's missed by 0.13, HISS's by 0.18 and r²SCAN's by 0.28. Differences within a host missed by 0.14 eV, which is 90% of their mean size, though those over 0.2 eV had the right sign in 93% of pairs. The only three in oxides (Ga₂O₃ and ZnO) were all about 0.4 eV too shallow (34 to 71% of their depth). HSE06's gaps of GaN and AlN are 8% too narrow, and the other hybrids' 5 to 16% too wide. Oxides' gaps may be further off.", "relaxation_energies": "Missed. 20 were too large by 0.17 eV on average (53% of the measured mean), as an offset and not a factor, and the other hybrids' were larger still. In GaN about 0.07 eV of that comes from how the measured ones are defined. Changes within a host were good to 28%, and those over 0.1 eV had the right sign in 96% of pairs. Ten phonon energies were 37% too low, largely as they leave out the ions beyond the cell.", "light": "Missed. All 16 energies were too low, by 0.45 eV on average (17%; DD-r²SCAN's missed by 12% and HISS's by 11%) and by up to 1.3 in ZnO, though changes over 0.2 eV within a host all had the right sign. Ten widths in GaN were within 11% on average, but their order was unreliable.", "cross_sections": "Missed badly. 30 of 44 got a value. The 16 that release under three times their relaxation energy were off by a median factor of 10, and by up to 10⁵. The other 14 were off by a median factor of about 6,000, and by up to 10¹⁰ or more, nearly all too low, as were all 7 at attractive centres.", "barriers": "Missed. The cross-sections' own had a value for only 11, which missed by 0.02 eV on average, or as much as their size. Of the 16 classical barriers on the curves, 8 were under 0.1 eV, and the rest were 0.12 to 2.3 eV. So a high barrier or a small cross-section here doesn't show that the real capture is slow."}, "known_error": "A random sample, of 69 levels of 25 defects, was repeated in HSE06 in a cell about twice as large, at one k-point. In gaps over 2 eV the levels moved by 0.3% of the gap on average, the relaxation energies by 1.5% of their mean and the barriers by 5% of theirs. In narrower gaps those were 1.3%, 7% and 27%, the last mostly in a few cases. Cross-sections typically moved under twofold, but at worst by over 10⁵ (in Ge). By the later, fuller set of those repeats, about one in nine distances between the minima, and one in seven Huang–Rhys factors, moved by 10% or more. Searching 26 crossings in all coordinates changed their barriers by about 20% of their mean, and lowered 5 by over 0.1 eV. In a small cell, VASP's HSE06 repeated 172 sums of the two relaxation energies to 0.3% of their mean in the wider gaps, and to 0.5% in the narrower. In one more it ended in another electronic state, and was 55% higher. A barrier that rests on an extended curve is rough. Searching 61 defects again, with three times the random moves, found a lower state at 7 of their 183 stable charges (4%).", "definitions": "Q is the mass-weighted distance along the straight line from the higher charge's minimum (x = 0) to the lower's (x = 1). A charge's relaxation energy is its energy at the other's structure above its own minimum. Its phonon energy is from the cell's curvature along Q about that minimum, and its Huang–Rhys factor counts the phonons in its relaxation. A barrier on the curves is the least classical energy at which the two states meet, with the carrier at its band's edge. Tunnelling or a crossing off the line can make a real activation energy far lower, and a repulsive centre's field adds to it. Marcus's is (released − λ)²/4λ, for the mean relaxation energy λ, where the two are within twofold. A capture is inverted if it releases more than the final charge's relaxation energy. Light's energies are vertical ones, between the level and that band's edge. They're given where they lie in the gap and both charges keep the carrier on the defect, and don't show that it glows. A width is at half height, for a Gaussian. It takes one vibration along the line for all those in the cell, and so is narrower than they would give wherever soft and stiff ones both take part. A cross-section is for direct capture by many phonons alone, into one final structure, and is the coefficient over √(3kT/m), with the density-of-states mass. It leaves out capture through excited or hydrogen-like states, other vibrations, Auger capture and light, so a real one can be far larger. The carrier is taken to be in its band, though many oxides trap holes by themselves. A host's atom between the sites, with an empty site beside it, has sometimes just swung aside by about 1 Å, with its bonds whole. A small v is a vacancy.", "notes_with_values_in_HSE06_unless_they_name_another_method": ["Some of these results are doubtful; see the notes after them."], "band_gap_eV": {"HSE06": 2.26, "DD-r²SCAN": 2.35, "HISS": 2.54, "r²SCAN": 1.85}, "level_above_valence_band_eV": {"HSE06": 0.52, "DD-r²SCAN": 0.57, "HISS": 0.73, "r²SCAN": 0.3}, "distance_between_the_minima_u½Å": {"HSE06": 2.98, "DD-r²SCAN": 3.04, "HISS": 3.39, "r²SCAN": 2.46}, "longest_move_of_an_atom_Å": {"HSE06": 0.23, "DD-r²SCAN": 0.24, "HISS": 0.25, "r²SCAN": 0.21}, "part_of_each_relaxation_energy_from_ions_beyond_the_cell_eV": 0.02, "states": [{"charge": 0, "net_spin_μB": 3, "structure_in_HSE06": "A 4-fold site of Ga is empty.", "relaxation_energy_eV": {"HSE06": 0.23, "DD-r²SCAN": 0.22, "HISS": 0.28, "r²SCAN": 0.18}, "phonon_energy_meV": {"HSE06": 14, "DD-r²SCAN": 14, "HISS": 13, "r²SCAN": 15}, "Huang_Rhys_factor": {"HSE06": 15.0, "DD-r²SCAN": 15.0, "HISS": 20.0, "r²SCAN": 11.0}}, {"charge": -1, "net_spin_μB": 2, "structure_in_HSE06": "A 4-fold site of Ga is empty.", "relaxation_energy_eV": {"HSE06": 0.29, "DD-r²SCAN": 0.3, "HISS": 0.39, "r²SCAN": 0.22}, "phonon_energy_meV": {"HSE06": 16, "DD-r²SCAN": 16, "HISS": 18, "r²SCAN": 18}, "Huang_Rhys_factor": {"HSE06": 17.0, "DD-r²SCAN": 17.0, "HISS": 21.0, "r²SCAN": 12.0}}], "electron_capture": {"reaction": "v_Ga(0) + e⁻ → v_Ga(-1)", "centre": "neutral", "energy_released_eV": {"HSE06": 1.74, "DD-r²SCAN": 1.78, "HISS": 1.81, "r²SCAN": 1.55}, "barrier_rests_on_an_extended_curve_in": "HSE06, DD-r²SCAN, HISS and r²SCAN", "barrier_on_the_curves_eV": {"HISS": "1.4 to 2.3, by where the extension begins"}, "Marcus's_barrier_eV": {"HSE06": 2.14, "DD-r²SCAN": 2.2, "HISS": 1.66, "r²SCAN": 2.23}, "emitted_light_eV": {"HSE06": 1.45, "DD-r²SCAN": 1.48, "HISS": 1.43, "r²SCAN": 1.32}, "its_width_at_0_K_eV": {"HSE06": 0.17, "DD-r²SCAN": 0.16}, "absorbed_light_that_frees_the_carrier_eV": {"HSE06": 1.97, "DD-r²SCAN": 2.01, "HISS": 2.09, "r²SCAN": 1.73}, "doubts_on_the_cross_section": "In HSE06 the capture releases over three times its relaxation energy, where one vibration gives far too little, and other routes usually take over.", "direct_multiphonon_cross_section_at_300_K_cm²": {"HSE06": "under 1e-24", "DD-r²SCAN": "under 1e-24", "r²SCAN": "under 1e-24"}, "in_HSE06": {"coupling_eV_per_u½Å": 0.0061, "coupling_taken_at": "v_Ga(-1)", "Sommerfeld_factor_at_300_K": 1.0}}, "hole_capture": {"reaction": "v_Ga(-1) + h⁺ → v_Ga(0)", "centre": "attractive", "energy_released_eV": {"HSE06": 0.52, "DD-r²SCAN": 0.57, "HISS": 0.73, "r²SCAN": 0.3}, "barrier_rests_on_an_extended_curve_in": "HSE06, DD-r²SCAN, HISS and r²SCAN", "barrier_on_the_curves_eV": {"r²SCAN": 0.03}, "Marcus's_barrier_eV": {"HSE06": 0.06, "DD-r²SCAN": 0.09, "HISS": 0.12, "r²SCAN": 0.01}, "emitted_light_eV": {"HSE06": 0.29, "DD-r²SCAN": 0.35, "HISS": 0.46, "r²SCAN": 0.12}, "its_width_at_0_K_eV": {"HSE06": 0.14, "DD-r²SCAN": 0.14, "HISS": 0.15}, "absorbed_light_that_frees_the_carrier_eV": {"HSE06": 0.8, "DD-r²SCAN": 0.87, "HISS": 1.12, "r²SCAN": 0.53}, "doubts_on_the_cross_section": "An attractive centre often captures much faster through its hydrogen-like states. A value over 6.4e-14 cm² passes what s-wave scattering allows at 300 K, so it only shows that the capture is very fast.", "direct_multiphonon_cross_section_at_300_K_cm²": {"HSE06": 1e-14, "DD-r²SCAN": 1.6e-15, "HISS": 5.7e-17, "r²SCAN": 1.3e-13}, "its_range_among_the_hybrids_in_decades": 2.2, "in_HSE06": {"coupling_eV_per_u½Å": 0.02, "coupling_taken_at": "v_Ga(0)", "Sommerfeld_factor_at_300_K": 6.8, "coefficient_at_300_K_cm³_per_s": 1.5e-07, "cross_section_cm²": {"150 K": 3.3e-15, "450 K": 1.9e-14}, "its_activation_energy_near_300_K_eV": 0.04}}, "agreement_between_methods": {"the_level_lies": {"in the gap's lower half": "HSE06, DD-r²SCAN, HISS and r²SCAN"}, "the_lower_barrier_on_the_curves_is": {"the hole's": "HSE06, DD-r²SCAN and r²SCAN"}, "the_electron's_capture_is": {"inverted": "HSE06, DD-r²SCAN, HISS and r²SCAN"}, "the_hole's_capture_is": {"inverted": "HSE06, DD-r²SCAN, HISS and r²SCAN"}, "range_of_λ_among_the_hybrids_as_percent_of_its_mean": 25}, "atoms_in_HSE06": {"orbital_that_takes_the_carrier": "By Löwdin's projections at x = 0.5 and one k-point, which can make like atoms differ, it has 42% on P4 (mostly p) and 18% on P1 (mostly p), and 7% on the half of the atoms that is furthest from the defect.", "bonds_and_near_distances_that_change_most_Å_from_0_to_-1": ["P1–P4 3.779 → 3.545", "P2–P4 3.782 → 3.650", "P3–P4 3.782 → 3.651", "Ga2–P4 2.359 → 2.316", "Ga1–P1 2.355 → 2.319", "Ga2–P8 2.355 → 2.386", "Ga2–P6 2.355 → 2.386", "P7–Ga4 2.355 → 2.385", "Ga3–P5 2.355 → 2.385"], "shortest_distances_between_a_vacancy's_neighbours_Å": ["P–P 3.78 → 3.55 (3.86 in the perfect crystal)", "P–P 3.72 → 3.64 (3.86 in the perfect crystal)", "P–P 3.72 → 3.64 (3.86 in the perfect crystal)", "P–P 3.78 → 3.65 (3.86 in the perfect crystal)", "P–P 3.78 → 3.65 (3.86 in the perfect crystal)", "P–P 3.72 → 3.84 (3.86 in the perfect crystal)"], "columns": "atom | place at x = 0, in Å from the defect's middle | move to x = 1, in Å | moments at x = 0 and 1, in μB | Bader charges likewise", "nearest_atoms": ["P1 | -1.31 -1.32 1.32 | 0.13 0.05 -0.05 | 0.46 0.17 | -0.75 -0.82", "P2 | 1.32 1.31 1.32 | 0.04 0.03 0.05 | 0.46 0.53 | -0.75 -0.70", "P3 | 1.32 -1.32 -1.31 | 0.04 -0.05 -0.03 | 0.46 0.53 | -0.75 -0.70", "P4 | -1.36 1.36 -1.36 | 0.16 -0.11 0.11 | 0.55 0.05 | -0.72 -0.85", "Ga1 | 0.00 -2.70 2.70 | -0.06 0.00 0.00 | 0.03 0.01 | 0.96 0.94", "Ga2 | 0.02 2.71 -2.71 | -0.11 -0.03 0.03 | 0.03 0.00 | 0.96 0.94", "Ga3 | -2.71 -0.02 -2.71 | 0.06 0.10 0.06 | 0.03 0.01 | 0.96 0.94", "Ga4 | -2.71 2.71 0.02 | 0.06 -0.06 -0.10 | 0.03 0.01 | 0.96 0.94", "P5 | -1.36 -1.37 -4.09 | -0.01 0.03 0.01 | 0.00 0.00 | -0.97 -0.97", "P6 | 1.37 1.36 -4.09 | -0.03 0.02 0.01 | 0.00 0.00 | -0.97 -0.97", "P7 | -1.36 4.09 1.37 | -0.01 -0.01 -0.03 | 0.00 0.00 | -0.97 -0.97", "P8 | 1.37 4.09 -1.36 | -0.03 -0.01 -0.02 | 0.00 0.00 | -0.97 -0.97"]}, "curves_in_HSE06": {"columns": "x | Q in u½Å | the cell's energy in eV above its own minimum, of v_Ga(0) | of v_Ga(-1). Brackets mark a point that the curve leaves out, as one charge's electrons are changing their state there or before it, and a dash one that wasn't obtained.", "points": ["-3.18 | -9.50 | 2.593 | –", "-2.38 | -7.11 | 1.409 | –", "-1.63 | -4.85 | 0.625 | –", "-0.82 | -2.46 | 0.150 | (0.366)", "0.00 | 0.00 | 0.000 | 0.265", "0.25 | 0.75 | 0.013 | 0.152", "0.50 | 1.49 | 0.052 | 0.069", "0.75 | 2.24 | 0.115 | 0.017", "1.00 | 2.98 | 0.204 | 0.000", "1.71 | 5.10 | (0.575) | 0.148", "2.42 | 7.23 | (1.081) | 0.610", "3.14 | 9.37 | – | 1.405", "3.89 | 11.61 | – | 2.594"]}, "host_crystal": {"primitive_cell_Å": ["2.7260 -2.7260 0.0000", "-2.7260 0.0000 -2.7260", "2.7260 2.7260 0.0000"], "supercell_matrix": [[-3, -6, -3], [-3, 0, 3], [-3, 0, -3]], "nearest_image_Å": 16.4, "means_over_directions_in_r²SCAN": {"optical_permittivity": 9.38, "static_permittivity": 11.4, "mean_longitudinal_optical_phonon_meV": 49}, "masses_of_one_band_and_valley_in_HSE06": {"electron": {"density_of_states": 0.38, "harmonic_mean": 0.3}, "hole": {"density_of_states": 0.66, "harmonic_mean": 0.23}}}, "notes_on_the_results": {"notes_with_values_in_HSE06_unless_they_name_another_method": ["In the search for starts v_Ga(0) had another spin within 0.1 eV, so its spin is undecided.", "In HISS the range of the electron's barrier includes an extension from a point at which two orbitals seem to mix, which tends to be too high.", "In HISS and r²SCAN the carrier changes its orbital on the defect between the minima. The curves keep to one orbital, so barriers beyond that change are less sure.", "In this host bonds that should be equal can come out slightly unequal. "]}, "run_times": ["HSE06 relaxation and search for lower electronic states in our DFT code, 3 runs (215 atoms): 28 to 50 s each on one H100.", "HSE06 in our DFT code: both charges' relaxations, the points of both curves, and the searches for lower electronic states (215 atoms): 342 s on one H100.", "HSE06 relaxation of the perfect supercell, and band edges in the primitive cell, in our DFT code (216 atoms): 12 s on one H100.", "HSE06 electron–phonon couplings with the band edges in our DFT code (215 atoms): 304 s on one H100.", "DD-r²SCAN in our DFT code: both charges' relaxations, the points of both curves, and the searches for lower electronic states (215 atoms): 427 s on one H100.", "DD-r²SCAN relaxation of the perfect supercell, and band edges in the primitive cell, in our DFT code (216 atoms): 23 s on one H200.", "HISS in our DFT code: both charges' relaxations, the points of both curves, and the searches for lower electronic states (215 atoms): 292 s on one H100.", "HISS relaxation of the perfect supercell, and band edges in the primitive cell, in our DFT code (216 atoms): 26 s on one H100.", "r²SCAN in our DFT code: both charges' relaxations, the points of both curves, and the searches for lower electronic states (215 atoms): 2,338 s on 32 vCPUs (AMD EPYC 9755).", "r²SCAN relaxation of the perfect supercell, and band edges in the primitive cell, in our DFT code (216 atoms): 112 s on 32 vCPUs (Intel Xeon)."]}